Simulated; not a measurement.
{"step": "SiHI* → SiI* + H*", "face": "CsCl-type RuSi(110)", "about": "Part of a network of reactions for the thermal atomic layer deposition of RuSi on itself. The slab was cut from the crystal at rev-vdW-DF2's lattice (a = 2.931 Å), and is 6.3 Å thick, with its lowest 50% of atoms held and Ru and Si outermost. In rev-vdW-DF2 it had the lowest surface energy of 8 endings of 5 low-index faces that aren't polar, each in its smallest cell, at chemical potentials midway between those of the film's equilibria with its two neighbouring solids. In rev-vdW-DF2's tests of this slab with Cl, CO and an adatom, a finer k-mesh than the energies' moved an energy of adsorption by up to 0.03 eV (1.5%), a wider cell (where the site was the same) by 0.02 eV (1.1%), and more held layers by 0.04 eV (2.2%), where the percentages are of those energies' mean size. The film is taken to be this form of the crystal, though it may grow in another, or be amorphous.", "method": "Plane-wave PAW DFT in our DFT code. rev-vdW-DF2 made the structures and vibrations, from starts that learned potentials proposed, and r²SCAN+rVV10, optB88-vdW and RPBE are single points on those structures. optB88-vdW is close kin to rev-vdW-DF2, so their agreement shows little, and RPBE has no dispersion, so it binds large fragments too weakly. A star marks what is adsorbed. Each fragment is alone in its cell on a clean face, where a film that grows is crowded and rough. Energies are electronic, with no zero-point energy unless they say so. The slab is Ru32Si32, with its lowest 32 atoms held, in a cell of 0.97 nm² by 22.5 Å, with a dipole correction. Its k-mesh is 2×2 shifted for structures and 3×3 for energies, which are extrapolated from a Gaussian smearing of 0.2 eV. Each energy had a search for lower electronic states. rev-vdW-DF2's also tested for a magnet, and the other methods have spin only where it found one. Wavenumbers are with the slab held still, so by the reduced mass the stretch of a bond to one of its atoms is too low, by up to about half where that atom is much the lighter. Reactants and products are each at their lowest found, and apart, from runs that aren't among those timed here. Atoms count as bonded within 1.22 times the sum of their covalent radii plus 0.1 Å, and hollows of different stacking aren't told apart.", "search": "The learned potential PET-MAD began 18 scans and 40 guesses with the bonds half made, and refined the lowest, which it also tried at 24 other places. Another learned potential climbed from 32 copies of the lowest tops. DFT tried 4 of the lowest paths, and a lower one may exist. Moves between sites and conformers are taken to be faster than the step. One calculator jumped between all these structures, which is the likely cause of any warning on its trajectory's energy.", "known_errors": ["Against 15 barriers of small molecules on Ru, Rh, Ir and NiAl, derived from measurements (three are those of functionals that match molecular beams, one of them RPBE), the mean absolute error was 0.41 eV (46% of the mean size) in rev-vdW-DF2, 0.50 (55%) in r²SCAN+rVV10, 0.35 (39%) in optB88-vdW and 0.16 (18%) in RPBE. On average rev-vdW-DF2 put the 7 from the gas 0.56 eV (77%) too low, the 5 splittings on the surface 0.29 eV (31%) too low and the 3 recombinations 0.28 eV (22%) too high. In rev-vdW-DF2, 29 differences between them of over 0.2 eV (0.87 on average) were 58% off, and 86% had the right sign. So rev-vdW-DF2 missed our pass mark (0.2 eV and 25%, with differences under 50% off and 85% right in sign). RPBE met it. Trends between faces are barely tested. No measured case had a halogen, a precursor or a large ligand, or was on Mo or a silicide.", "A random 162 steps were searched again on PET-MAD alone, about three times as hard and from another seed. In rev-vdW-DF2 its top was over 0.1 eV lower (about 14% of a typical barrier) in 24, and that much higher in 11. Only 10 of the lower ones were converged saddles that lead to the products, and those were at most 0.5 eV lower.", "As a test of the program alone, VASP made r²SCAN+rVV10 single points on the same structures for 1099 steps of smaller fragments without spin. Its barriers differed from our DFT code's by a mean 0.004 eV (0.6% of their mean size), and by at most 0.03."], "outcome": "The top is a saddle that was converged on DFT's forces, with a negative curvature along its mode. DFT relaxations from its two sides gave the structures before and after it. Those could stop at 0.05 eV/Å, so either may be a shelf and no true minimum.", "top_above_the_reactants_eV": {"r²SCAN+rVV10": 0.34, "optB88-vdW": 0.42}, "reaction_energy_eV": {"rev-vdW-DF2": 0.0, "r²SCAN+rVV10": -0.03, "optB88-vdW": 0.08, "RPBE": -0.03, "range": "0.11 eV, of values near zero (0.11 eV without RPBE)", "signs": "too near zero to tell"}, "rates": {"about": "By transition-state theory, at kT/h over the highest in free energy of the top and the two sides, with no tunnelling, diffusion or count of equivalent paths. Where two fragments meet, a constant is per site, and is to be multiplied by both coverages. The adsorbate's atoms vibrate harmonically on a rigid slab, with imaginary modes and those under 50 cm⁻¹ raised to that, which understates the entropy of what is loosely bound.", "°C": [200, 300, 400], "forward": {"rev-vdW-DF2_zero_point_change_to_the_top_eV": -0.08, "rev-vdW-DF2_prefactor_over_the_top_at_300_°C_per_s": "1.2e+13", "log10_rate_constant_per_s": {"rev-vdW-DF2": [10.5, 11.0, 11.4], "r²SCAN+rVV10": [10.3, 10.9, 11.2], "optB88-vdW": [9.4, 10.1, 10.6], "RPBE": [10.5, 11.0, 11.3], "range": [1.1, 0.9, 0.8], "range_without_RPBE": [1.1, 0.9, 0.8]}}, "backward": {"rev-vdW-DF2_zero_point_change_to_the_top_eV": -0.05, "rev-vdW-DF2_prefactor_over_the_top_at_300_°C_per_s": "8.0e+12", "log10_rate_constant_per_s": {"rev-vdW-DF2": [9.9, 10.5, 10.9], "r²SCAN+rVV10": [9.4, 10.1, 10.5], "optB88-vdW": [9.7, 10.3, 10.7], "RPBE": [9.6, 10.2, 10.7], "range": [0.5, 0.4, 0.4], "range_without_RPBE": [0.5, 0.4, 0.4]}}}, "in_rev-vdW-DF2": {"apart": {"SiHI*": "Si to 2 Ru and 1 Si", "H*": "H to 1 Ru", "SiI*": "Si to 2 Ru and 2 Si"}, "along_the_path": {"before": {"eV_against_the_top_on_the_structures_mesh": -0.21, "parting_Si1–H2_Å": 1.8, "bonded": "Si to 2 Ru and 1 Si; H to 1 Ru"}, "top": {"eV_against_the_top_on_the_structures_mesh": 0.0, "parting_Si1–H2_Å": 3.37, "bonded": "Si to 2 Ru and 2 Si; H to 1 Ru"}, "after": {"eV_against_the_top_on_the_structures_mesh": -0.27, "parting_Si1–H2_Å": 4.49, "bonded": "Si to 2 Ru and 2 Si; H to 1 Ru"}}, "at_the_top": {"bonds_to_the_slab_Å": {"Si1–Ru(s)": [2.29, 2.33], "Si1–Si(s)": [2.72, 2.87], "H2–Ru(s)": [1.71]}, "own_bonds_Å": {"Si1–I3": 2.45}, "bader_charge_e": 0.28, "bader_charges_e": {"Si1": 0.85, "H2": -0.15, "I3": -0.42}, "work_function_eV": {"clean": 5.14, "with_it": 4.93}, "d_band_centre_of_the_bonded_atoms_when_clean_eV": -1.33, "largest_move_of_a_slab_atom_Å": 0.14, "wavenumbers_cm-1": "461i 9 25 106 127 255 272 477 1528", "structure_Å": "Si1 0.00 0.00 1.73; H2 -2.03 -2.65 1.22; I3 0.14 -0.26 4.17; Si(s) -1.91 1.21 -0.04; Si(s) 1.61 -1.28 -0.05; Ru(s) 0.72 1.22 -0.08; Ru(s) -0.98 -1.17 -0.02; Ru(s) -2.62 -3.54 -0.10"}}, "run_times": ["a search for a fragment's poses with the learned potential PET-MAD (67 atoms): 106 s on 16 vCPUs (AMD EPYC).", "a search for a step's saddles with the learned potential PET-MAD (67 atoms): 775 s on 16 vCPUs (AMD EPYC).", "rev-vdW-DF2 search for a saddle and its ends in our DFT code, with the learned potential PET-MAD choosing the steps, 2 runs (67 atoms): 280 to 901 s each on 16 vCPUs (AMD EPYC).", "rev-vdW-DF2 relaxation of a slab in our DFT code (64 atoms): 22 s on 16 vCPUs (AMD EPYC).", "rev-vdW-DF2 single point on a slab in our DFT code, with a search for lower electronic states, 3 runs (64 to 67 atoms): 13 to 184 s each on 16 vCPUs (AMD EPYC).", "r²SCAN+rVV10 single point on a slab in our DFT code, with a search for lower electronic states, 2 runs (64 to 67 atoms): 57 to 68 s each on 16 vCPUs (AMD EPYC).", "optB88-vdW single point on a slab in our DFT code, with a search for lower electronic states, 2 runs (64 to 67 atoms): 25 to 27 s each on 16 vCPUs (AMD EPYC).", "RPBE single point on a slab in our DFT code, with a search for lower electronic states, 2 runs (64 to 67 atoms): 15 to 22 s each on 16 vCPUs (AMD EPYC).", "searches for saddles and their ends with a learned potential, and not DFT (67 atoms): 17 s on one shared H100.", "rev-vdW-DF2 force constants of an adsorbate by finite differences in our DFT code (67 atoms): 168 s on 16 vCPUs (AMD EPYC)."]}